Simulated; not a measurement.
{"formula": "Rb2CdPd3F12", "space_group": "C2/m", "property": "band gap", "method": {"name": "HSE06, without phonons or spin–orbit coupling", "program": "dft", "known_error": "In our tests HSE06 left no gap in two magnets that are measured to have one of about 1 eV or more."}, "notes": ["The calculation keeps the crystal's symmetry, so it could miss a gap that needs orbitals or charges to order, or atoms to pair.", "Spin–orbit coupling, which is left out, can open a gap in a partly filled 4d or 5d shell.", "The remaining notes are on the crystal's structure and ground state.", "Without a U, r²SCAN can turn an insulating oxide or halide with moments into a metal.", "r²SCAN can give a metal moments that are too large, or that the real one lacks, and can choose the wrong order."], "caution": "The crystal's structure or ground state is in some doubt; see the notes after the results.", "values": {"band_gap_eV": 0.0}, "structure": {"cell": {"a": 12.843, "b": 7.557, "c": 7.478, "beta": 121.18}, "sites": [["Rb", "4i", 0.3714, 0, 0.6063], ["Cd", "2a", 0, 0, 0], ["Pd", "2c", 0, 0, 0.5], ["Pd", "4e", 0.25, 0.25, 0], ["F", "4i", 0.0881, 0, 0.355], ["F", "4i", 0.3152, 0, 0.0825], ["F", "8j", 0.1106, 0.2031, 0.683], ["F", "8j", 0.1337, 0.2178, 0.1079]], "relaxed_in": "r²SCAN", "starting_structure": "a calculated one from the Alexandria database"}, "ground_state": {"method": "r²SCAN", "program": "dft", "energy_above_hull_meV_per_atom": 67, "band_gap_eV": 0.0, "magnetic_order": "antiferromagnetic", "kind_of_order_is_decided_in_this_method": false}, "notes_on_the_results": {"notes": ["The bands touch, cross or nearly do, so any gap is under 0.05 eV.", "The band edges aren't followed once the gap has closed, so how far the bands overlap or have crossed is unknown.", "The remaining notes are on the crystal's structure and ground state.", "The crystal's relaxation began in space group R-3m with 18 atoms in the primitive cell, and didn't keep that symmetry.", "The magnetic order is undecided, since the lowest states are too close to rank with confidence.", "Against the structure on which the magnetic orders were first compared, the lowest one's relaxation strains the crystal by up to 3.6% and shifts atoms by up to 0.10 Å."]}, "run_times": {"this_property": ["HSE06 single point with band energies, 2 runs (36 atoms, 30 k-points, bands at 8 k-points, spin-polarised): 2.1 to 2.9 min each on 32 vCPUs (Intel Xeon).", "PBEsol+U single point, 6 runs (36 atoms, 4 k-points, spin-polarised): 15 to 19 s each on 4 vCPUs (Intel Xeon), summing to 99 s.", "PBEsol+U search for the lowest filling of the orbitals (36 atoms, 4 k-points, spin-polarised, light settings): 2.2 min on 4 vCPUs (Intel Xeon).", "Together these used 2.9 vCPU-hours."]}}